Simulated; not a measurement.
{"formula": "Sr2TeSe", "space_group": "P4/mmm", "property": "Bader charges", "method": {"name": "r²SCAN+rVV10, with Bader's analysis of the density", "program": "our DFT code", "known_error": "In our tests on over 100 crystals, our DFT code's and VASP's mean charges of an element differed by 0.01 e in the median, and by about 0.3 e at most, in perchlorates, where our DFT code's match a calculation with all the electrons."}, "notes": ["A Bader charge is not an oxidation state: in a salt it's usually smaller, and in an alloy it also counts how the atoms share the space.", "Our own script averages the atoms' charges, and gives any maximum of the density on a bond between two like atoms of a non-metal or metalloid to those atoms.", "The values leave out spin–orbit coupling.", "The remaining notes are on the crystal's structure and ground state.", "The gap in r²SCAN+rVV10 is typically 20 to 30% too narrow, by our tests.", "With spin–orbit coupling a gap in r²SCAN+rVV10 is usually too narrow, so it needn't be nearer the real one than the gap without."], "caution": "The crystal's structure or ground state is in some doubt; see the notes after the results.", "structure": {"cell": {"a": 4.575, "c": 6.471}, "sites": [["Sr", "1a", 0, 0, 0], ["Sr", "1d", 0.5, 0.5, 0.5], ["Te", "1b", 0, 0, 0.5], ["Se", "1c", 0.5, 0.5, 0]], "relaxed_in": "r²SCAN+rVV10", "starting_structure": "a calculated one from the Alexandria database"}, "values": {"mean_charges_e": {"Sr": 1.5, "Te": -1.47, "Se": -1.53}, "mean_basin_volumes_Å3": {"Sr": 20.2, "Te": 50.0, "Se": 45.0}}, "ground_state": {"method": "r²SCAN+rVV10", "program": "our DFT code", "energy_above_hull_meV_per_atom": 43, "magnetic_order": "none"}, "notes_on_the_results": {"notes": ["The remaining notes are on the crystal's structure and ground state.", "Another structure of this formula, one from Alexandria in space group R-3m, lies 26 meV per atom below the crystal."]}, "run_times": {"this_property": ["Our DFT code, r²SCAN+rVV10 single point with Bader charges (4 atoms, 256 k-points): 7 s on 4 vCPUs (AMD EPYC)."]}}